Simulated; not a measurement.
{"formula": "CaVO3", "space_group": "R-3c", "property": "surface energy and work function", "of": {"face": "(1 0 -1 1)", "terminations": ["CaO, with O at 0.25 Å beneath it as cut", "O, with V at 0.84 Å beneath it as cut"]}, "method": {"name": "r²SCAN on a slab", "program": "dft", "known_error": "In our r²SCAN tests on four faces of Fe and Ni, work functions were 0.25 to 1.0 eV too low, and Fe's mean surface energy matched measurement; other magnets' are untested."}, "notes": ["The slab was started in the crystal's magnetic order, and no other was tried at the face.", "The surface stress is rough: in our test on one face of a metal, it went from 0.8 to 1.9 N/m with the mesh and the thickness.", "The moments are sizes, for each element's outermost atoms, however deep those lie. Each is within a sphere whose radius is about 0.4 of its atom's shortest bond, so a change in that bond at the face changes the value by that alone.", "The cut breaks 20.4 Ca–O (2.36 to 2.67 Å) and 12.2 V–O (1.91 Å) bonds per nm², besides 4.1 Ca–O (2.98 Å) contacts, for the two new faces together.", "The slab's two sides differ, so its energy and stress are their means, and any pair of numbers is in the order of the terminations.", "The slab's atoms weren't shaken in DFT, so any distortion that orders the orbitals at the face may have been missed. In our tests with a U on six faces whose ions have a choice of orbitals, shaking lowered two surface energies, by 12 and 23%.", "The slab is bare and stoichiometric. A learned potential (PET-OMat) chose its cut and starting positions, from which r²SCAN relaxed it, with its middle held. A reconstruction may have been missed, and no other thickness was tried.", "The remaining notes are on the crystal's structure and ground state.", "Without a U, r²SCAN can turn an insulating oxide or halide with moments into a metal.", "r²SCAN can give a metal moments that are too large, or that the real one lacks, and can choose the wrong order."], "caution": "Some of these results are doubtful; see the notes after them.", "structure": {"cell": {"a": 5.344, "c": 12.956}, "sites": [["Ca", "6a", 0, 0, 0.25], ["V", "6b", 0, 0, 0], ["O", "18e", 0.4416, 0, 0.25]], "relaxed_in": "r²SCAN", "starting_structure": "a calculated one from the Open Quantum Materials Database", "slab": {"atoms": 30, "thickness_A": 13.1, "surface_cell": {"a": 5.31, "b": 5.31, "gamma": 119.5}}}, "values": {"mean_surface_energy_J_per_m2": 1.23, "work_function_eV": [2.85, 5.88], "mean_tensile_surface_stress_averaged_over_directions_N_per_m": -2.3, "outer_atoms_move_out_from_slab_middle_A": [{"Ca": -0.16, "O": -0.38}, {"O": 0.49}], "moment_within_spheres_of_topmost_atoms_μB": [{"V": 0.31}, {"V": 0.09}], "their_moment_within_spheres_in_the_crystal_μB": [{"V": 0.82}, {"V": 0.82}]}, "ground_state": {"method": "r²SCAN", "program": "dft", "energy_above_hull_meV_per_atom": 8, "magnetic_order": "ferromagnetic", "kind_of_order_is_decided_in_this_method": false}, "notes_on_the_results": {"notes": ["Relaxing moves O atoms by up to 1.5 Å, so the values are of a face that has rearranged, and may no longer end as it was cut.", "In r²SCAN+U (U = 1 eV on V) the crystal has a gap of 0.16 eV. Here it's relaxed and cut without the U, which our slabs keep only for closed shells, or for magnets with a clear gap. The slab's d or f electrons may still have settled in other orbitals than the crystal's, which isn't checked directly.", "Another cut of this face gives 1.23 J/m².", "The remaining notes are on the crystal's structure and ground state.", "The crystal lies 8 meV per atom above another structure of this formula, one from the Materials Project in space group Pnma.", "The magnetic order is undecided, since the lowest states are too close to rank with confidence.", "The V ions lie on a symmetry axis and, by a rough count from the net moment, may have their d level partly filled, and no run started from a Jahn–Teller distortion that alternates from ion to ion. So r²SCAN could have missed a gap that needs such a distortion, or an order of the orbitals or charges."]}, "run_times": {"this_property": ["The learned potential PET-OMat, first guess at the structure, which DFT may not use (10 atoms): 8 s on 4 vCPUs (Intel Xeon).", "The learned potential PET-OMat, screening and relaxations of candidate slabs, 3 runs (at most 96 atoms): from 85 s (1 face) to 4.4 min (13 faces) on 16 vCPUs (AMD EPYC), summing to 7.7 min.", "r²SCAN relaxation in a fixed cell, 4 runs (spin-polarised, cell with vacuum): from 87 s (30 atoms, 49 k-points, 7 steps) to 12 min (60 atoms, 28 k-points, 10 steps) on 16 vCPUs, summing to 19 min.", "r²SCAN single point, 8 runs (spin-polarised): from 21 s (10 atoms, 1,815 k-points) to 3.7 min (60 atoms, 66 k-points, cell with vacuum) on 16 vCPUs (AMD EPYC), summing to 15 min.", "Together these used 11 vCPU-hours.", "These runs were for 4 cuts of its faces together."]}}